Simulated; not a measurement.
{"formula": "Tl3MnIn3Br8", "space_group": "R-3m", "property": "effective masses", "method": {"name": "r²SCAN+U+rVV10 without spin–orbit coupling or phonons, as the bare bands' conductivity masses, averaged over each edge's carriers at 300 K", "program": "The DFT code and BoltzTraP2 26.3.1", "known_error": "We have no test on magnets, whose masses depend strongly on the functional and the U."}, "notes": ["A carrier's mass is the harmonic mean over directions.", "The distance to the next band is the least at one k-point, among the states within 0.1 eV of the edge.", "Spin–orbit coupling on its heavy atoms can change the masses markedly.", "The moments are held in their order, which a real crystal may have lost at 300 K. Another order, even of nearly the same energy, can halve or double a heavy mass.", "These masses can depend strongly on the U, and with the same U two codes differed by a quarter in one of our tests. Real carriers in such a crystal may hop as small polarons, which are left out.", "The remaining notes are on the crystal's structure and ground state.", "In our tests on five chlorides and bromides, the gap in r²SCAN with a U was up to 1.5 eV too narrow.", "With spin–orbit coupling a gap in r²SCAN+U+rVV10 is usually too narrow, so it needn't be nearer the real one than the gap without.", "r²SCAN+U+rVV10 can choose the wrong magnetic order, or give one to a crystal that really has none."], "caution": "The crystal's structure or ground state is in some doubt; see the notes after the results.", "structure": {"cell": {"a": 9.193, "c": 22.561}, "sites": [["Tl", "9d", 0.5, 0, 0.5], ["Mn", "3a", 0, 0, 0], ["In", "9e", 0.5, 0, 0], ["Br", "6c", 0, 0, 0.251], ["Br", "18h", 0.1405, 0.8595, 0.0696]], "relaxed_in": "r²SCAN+U+rVV10 (U = 1.7 eV on Mn)", "starting_structure": "a calculated one from the Alexandria database"}, "values": {"electron_mass_mₑ": 0.3, "electron_density_of_states_mass_mₑ": 0.29, "effective_density_of_conduction_states_at_300_K_per_cm3": 3.9e+18, "distance_to_the_next_conduction_band_of_its_spin_eV": 0.38, "hole_mass_mₑ": 0.65, "hole_masses_by_direction_mₑ": {"in the ab plane": 0.72, "along c": 0.54}, "hole_density_of_states_mass_mₑ": 1.1, "effective_density_of_valence_states_at_300_K_per_cm3": 2.7e+19, "distance_to_the_next_valence_band_of_its_spin_eV": 0.0}, "ground_state": {"method": "r²SCAN+U+rVV10", "program": "dft", "energy_above_hull_meV_per_atom": 72, "magnetic_order": "antiferromagnetic"}, "notes_on_the_results": {"notes": ["The magnetic cell is twice as large as the crystal's primitive cell. That folds the bands, so the next band can be the same one, brought from another wavevector.", "The remaining notes are on the crystal's structure and ground state.", "The spins lie 9.2 Å or more apart and hardly couple, so they would be paramagnetic at all but the lowest temperatures.", "The ground state's band edges weren't searched for again with spin–orbit coupling, so its gap with that may be too wide."]}, "run_times": {"this_property": ["r²SCAN+U+rVV10 single point with band energies, 6 runs (30 atoms, 32 k-points, spin-polarised): from 83 s (bands at 22 k-points) to 8.8 min (bands at 320 k-points) on 16 vCPUs (Intel Xeon), summing to 34 min.", "BoltzTraP2, band interpolation and Boltzmann transport (30 atoms, 20 bands, 534 irreducible k-points): 10 s on 4 vCPUs (Intel Xeon).", "Together these used 9.0 vCPU-hours."]}}